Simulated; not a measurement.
{"series": "MoH2Cp2* → MoHCp2* + H* (Cp is cyclopentadienyl, C5H5) on tetragonal MoSi₂(112)", "what_changes": "the layer that covers the face", "about": "These values are gathered from the members' own records, and the series may have further members that aren't given here. A pair of members is compared in the methods that have both. The methods disagree on it if two put it in opposite orders, each by more than any stated margin, and it's otherwise too close to tell if one is within that margin. Signs are counted likewise. A percentage is null where the mean size is within the margin. Agreement between methods doesn't show that they're right.", "quantities": [{"quantity": "the top above the free molecule, in eV", "methods_and_checks": ["Plane-wave PAW DFT. rev-vdW-DF2 made the structures and vibrations, from starts that learned potentials proposed, and r²SCAN+rVV10, optB88-vdW and RPBE are single points on those structures. optB88-vdW is close kin to rev-vdW-DF2, so their agreement shows little. RPBE has no dispersion, so it binds large fragments too weakly, to the slab and to each other. A star marks what is adsorbed. Energies are electronic, with no zero-point energy unless they say so. PET-MAD ran with D3 dispersion. A covered cell keeps its whole layer, and no barrier to getting through that is counted. Against 15 barriers of small molecules on Ru, Rh, Ir and NiAl, derived from measurements (three are those of functionals that match molecular beams, one of them RPBE), the mean absolute error was 0.41 eV (46% of the mean size) in rev-vdW-DF2, 0.50 (55%) in r²SCAN+rVV10, 0.35 (39%) in optB88-vdW and 0.16 (18%) in RPBE. On average rev-vdW-DF2 put the 7 from the gas 0.56 eV (77%) too low, the 5 splittings on the surface 0.29 eV (31%) too low and the 3 recombinations 0.28 eV (22%) too high. In rev-vdW-DF2, 29 differences between them of over 0.2 eV (0.87 on average) were 58% off, and 86% had the right sign. So rev-vdW-DF2 missed our pass mark (0.2 eV and 25%, with differences under 50% off and 85% right in sign). RPBE met it. Trends between faces are barely tested. No measured case had a halogen, a precursor or a large ligand, or was on Mo or a silicide. That check is of clean faces. Among spectators only two values were checked, water's binding among O on Ru and CO's barrier to burning among O on Rh (with 0.44 of a layer, against the measured 0.5), and the mean absolute error was 0.18 eV (20% of the mean size) in rev-vdW-DF2, 0.33 (37%) in r²SCAN+rVV10, 0.18 (21%) in optB88-vdW and 0.27 (30%) in RPBE. These are too few for a pass."], "members": [{"member": "none", "rev-vdW-DF2": -0.97, "r²SCAN+rVV10": -1.05, "optB88-vdW": -0.99, "RPBE": 0.45}, {"member": "(Cp)*, 5 in the cell, or 3.0 a nm² (Cp is cyclopentadienyl, C5H5)", "note": "Its own record lists doubts.", "rev-vdW-DF2": -0.23, "r²SCAN+rVV10": -0.35, "optB88-vdW": -0.47, "RPBE": 2.22}, {"member": "N(CH3)2*, 6 in the cell, or 3.6 a nm²", "note": "Its own record lists doubts.", "rev-vdW-DF2": 0.25, "r²SCAN+rVV10": 0.04, "optB88-vdW": 0.16, "RPBE": 3.25}, {"member": "CH3*, 8 in the cell, or 4.8 a nm²", "note": "Its own record lists doubts. ", "rev-vdW-DF2": 0.44, "r²SCAN+rVV10": 0.27, "optB88-vdW": 0.37, "RPBE": 2.89}, {"member": "I*, 8 in the cell, or 4.8 a nm²", "note": "Its own record lists doubts. ", "rev-vdW-DF2": -0.28, "r²SCAN+rVV10": -0.42, "optB88-vdW": -0.28, "RPBE": 2.64}, {"member": "Cl*, 10 in the cell, or 6.1 a nm²", "note": "Its own record lists doubts. ", "rev-vdW-DF2": -0.46, "r²SCAN+rVV10": -0.61, "optB88-vdW": -0.56, "RPBE": 2.12}, {"member": "H*, 12 in the cell, or 7.3 a nm²", "note": "Its own record lists doubts.", "rev-vdW-DF2": -0.77, "r²SCAN+rVV10": -0.85, "optB88-vdW": -0.8, "RPBE": 0.75}, {"member": "Si*, 26 in the cell, or 15.7 a nm²", "note": "Its own record lists doubts. ", "r²SCAN+rVV10": -1.5, "optB88-vdW": -1.88, "RPBE": -0.03}, {"member": "Mo*, 32 in the cell, or 19.4 a nm²", "note": "On the lowest proposed path DFT couldn't converge this step's saddle, so the barrier is only an estimate, which may be too high or too low. Its own record lists doubts.", "r²SCAN+rVV10": -6.18, "optB88-vdW": -5.41, "RPBE": -3.25}]}]}